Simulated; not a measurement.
{"formula": "Ag2SnSe3", "space_group": "Fdd2", "property": "Bader charges", "method": {"name": "r²SCAN+rVV10, with Bader's analysis of the density", "program": "our DFT code", "known_error": "In our tests on over 100 crystals, our DFT code's and VASP's mean charges of an element differed by 0.01 e in the median, and by about 0.3 e at most, in perchlorates, where our DFT code's match a calculation with all the electrons."}, "notes": ["Sites are numbered by element in the order of the structure's list, and are given only where an element's atoms differ by 0.05 e or more.", "A Bader charge is not an oxidation state: in a salt it's usually smaller, and in an alloy it also counts how the atoms share the space.", "Our own script averages the atoms' charges, and gives any maximum of the density on a bond between two like atoms of a non-metal or metalloid to those atoms.", "The values leave out spin–orbit coupling.", "The remaining notes are on the crystal's structure and ground state.", "r²SCAN+rVV10 puts Cu's and Ag's filled d levels too high, so such a compound's gap is typically 0.6 to 1.1 eV too narrow, and can close."], "caution": "The crystal's structure or ground state is in some doubt; see the notes after the results.", "values": {"mean_charges_e": {"Ag": 0.31, "Sn": 1.24, "Se": -0.62}, "charges_of_unlike_sites_e": {"Se1": -0.67, "Se2": -0.58, "Se3": -0.6}, "mean_basin_volumes_Å3": {"Ag": 21.7, "Sn": 21.2, "Se": 31.0}}, "structure": {"cell": {"a": 8.654, "b": 26.114, "c": 11.165}, "sites": [["Ag", "8a", 0, 0, 0], ["Ag", "8a", 0, 0, 0.4082], ["Ag", "16b", 0.0912, 0.1908, 0.4692], ["Sn", "16b", -0.0194, 0.3372, 0.468], ["Se", "16b", -0.0308, 0.4189, 0.3344], ["Se", "16b", 0.0478, 0.0952, 0.363], ["Se", "16b", 0.0284, 0.2409, 0.8351]], "relaxed_in": "r²SCAN+rVV10", "starting_structure": "a calculated one from the Alexandria database"}, "ground_state": {"method": "r²SCAN+rVV10", "program": "our DFT code", "energy_above_hull_meV_per_atom": 18, "magnetic_order": "none"}, "notes_on_the_results": {"notes": ["The remaining notes are on the crystal's structure and ground state.", "The crystal's relaxation moved far from the starting structure."]}, "run_times": {"this_property": ["Our DFT code, r²SCAN+rVV10 single point with Bader charges (24 atoms, 72 k-points): 43 s on 16 vCPUs (AMD EPYC)."]}}